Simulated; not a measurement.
{"series": "AlI4*, on the clean faces of conductors", "what_changes": "the face", "about": "These values are gathered from the members' own records, and the series may have further members that aren't given here. A pair of members is compared in the methods that have both. The methods disagree on it if two put it in opposite orders, each by more than any stated margin, and it's otherwise too close to tell if one is within that margin. Signs are counted likewise. A percentage is null where the mean size is within the margin. Agreement between methods doesn't show that they're right.", "quantities": [{"quantity": "the energy of Al(solid) + 4 HI(g) → AlI4* + 2 H2(g), in eV", "methods_and_checks": ["Plane-wave PAW DFT. rev-vdW-DF2 made the structures and vibrations, from starts that learned potentials proposed, and r²SCAN+rVV10, optB88-vdW and RPBE are single points on those structures. optB88-vdW is close kin to rev-vdW-DF2, so their agreement shows little, and RPBE has no dispersion, so it binds large fragments too weakly. A star marks what is adsorbed. Each fragment is alone in its cell on a clean face, where a film that grows is crowded and rough. Energies are electronic, with no zero-point energy unless they say so. Against 9 binding energies of H, O and small molecules on Ru, Rh and Ir, derived from measurements, the mean absolute error was 0.33 eV (29% of the mean size) in rev-vdW-DF2, 0.49 (43%) in r²SCAN+rVV10, 0.33 (29%) in optB88-vdW and 0.29 (25%) in RPBE. In rev-vdW-DF2, all of them were too strong. RPBE's error is mostly that of NH₃ and two alkanes, which it binds too weakly or not at all. In rev-vdW-DF2, 7 differences between them of over 0.2 eV (0.61 on average) were 25% off, and 100% had the right sign. So rev-vdW-DF2 missed our pass mark (0.2 eV and 25%, with differences under 50% off and 85% right in sign). Trends between faces are barely tested. No measured case had a halogen, a precursor or a large ligand, or was on Mo or a compound. In all 26 whole reactions that were checked against tabulated enthalpies (of metal halides, carbonyls and RuO₄), all four methods put the way from the gaseous precursor to the film too far uphill, by a mean 1.6 to 1.9 eV a molecule (47% to 57% of the mean size). Their spread doesn't show this error, and how it's shared among the steps is unknown."], "members": [{"member": "Al₃Sc(111)", "note": "In DFT 3 of its 5 starts didn't stay whole, and the lowest of those became AlI2* + 2 I*, so this minimum may be a high and short-lived one, whose energy is no guide to how strongly the face binds it.", "rev-vdW-DF2": -6.13, "r²SCAN+rVV10": -6.33, "optB88-vdW": -6.52, "RPBE": -4.62}, {"member": "Al₃Ta(110)", "note": "It is 0.48 eV higher in rev-vdW-DF2 in the lowest pose found with no bond past the usual limit. In DFT 1 of its 7 starts didn't stay whole, and the lowest of those became AlI3* + I*, so this minimum may be a high and short-lived one, whose energy is no guide to how strongly the face binds it.", "rev-vdW-DF2": -6.45, "r²SCAN+rVV10": -6.58, "optB88-vdW": -6.68, "RPBE": -4.77}, {"member": "Al₃Ti(110)", "note": "It has a pose 0.37 eV lower in rev-vdW-DF2 that counts as broken, though its Al–I distance is only 3.43 Å, so its energy depends on where a bond is taken to end. In DFT 1 of its 6 starts didn't stay whole, and the lowest of those became AlI2* + 2 I*, so this minimum may be a high and short-lived one, whose energy is no guide to how strongly the face binds it.", "rev-vdW-DF2": -5.66, "r²SCAN+rVV10": -5.85, "optB88-vdW": -6.06, "RPBE": -4.45}, {"member": "D0₂₃-ZrAl₃(110)", "note": "In DFT 1 of its 5 starts didn't stay whole, and the lowest of those became AlI3* + I*, so this minimum may be a high and short-lived one, whose energy is no guide to how strongly the face binds it.", "rev-vdW-DF2": -5.91, "r²SCAN+rVV10": -6.17, "optB88-vdW": -6.29, "RPBE": -4.7}, {"member": "γ-TiAl(110)", "rev-vdW-DF2": -5.92, "r²SCAN+rVV10": -6.09, "optB88-vdW": -6.1, "RPBE": -4.08}, {"member": "η₂-CuAl(001)", "note": "In DFT 1 of its 2 starts didn't stay whole, and the lowest of those became AlI3* + I*, so this minimum may be a high and short-lived one, whose energy is no guide to how strongly the face binds it.", "rev-vdW-DF2": -7.04, "r²SCAN+rVV10": -7.26, "optB88-vdW": -7.45, "RPBE": -5.33}, {"member": "θ-CuAl₂(001)", "note": "In DFT 2 of its 3 starts didn't stay whole, and the lowest of those became AlI3* + I*, so this minimum may be a high and short-lived one, whose energy is no guide to how strongly the face binds it.", "rev-vdW-DF2": -6.58, "r²SCAN+rVV10": -6.54, "optB88-vdW": -6.97, "RPBE": -5.02}, {"member": "θ-CuAl₂(101)", "rev-vdW-DF2": -5.49, "r²SCAN+rVV10": -5.7, "optB88-vdW": -5.85, "RPBE": -4.11}], "agreement": {"margin": 0.05, "all methods but RPBE": {"on_each_member's_sign": {"agree": 8, "disagree": 0}, "on_each_pair's_order": {"agree": 25, "disagree": 0, "too_close_to_tell": 3}}, "all methods": {"on_each_member's_sign": {"agree": 8, "disagree": 0}, "on_each_pair's_order": {"agree": 23, "disagree": 2, "too_close_to_tell": 3}}, "r²SCAN+rVV10 against rev-vdW-DF2": {"on_each_member's_sign": {"agree": 8, "disagree": 0}, "on_each_pair's_order": {"agree": 26, "disagree": 0, "too_close_to_tell": 2}, "mean_difference": -0.167, "mean_absolute_difference_as_percent_of_the_mean_size": 2.9, "mean_absolute_difference_in_changes_between_members_as_percent_of_their_mean_size": 15.5}, "optB88-vdW against rev-vdW-DF2": {"on_each_member's_sign": {"agree": 8, "disagree": 0}, "on_each_pair's_order": {"agree": 26, "disagree": 0, "too_close_to_tell": 2}, "mean_difference": -0.342, "mean_absolute_difference_as_percent_of_the_mean_size": 5.6, "mean_absolute_difference_in_changes_between_members_as_percent_of_their_mean_size": 14.8}, "RPBE against rev-vdW-DF2": {"on_each_member's_sign": {"agree": 8, "disagree": 0}, "on_each_pair's_order": {"agree": 24, "disagree": 2, "too_close_to_tell": 2}, "mean_difference": 1.51, "mean_absolute_difference_as_percent_of_the_mean_size": 24.6, "mean_absolute_difference_in_changes_between_members_as_percent_of_their_mean_size": 45.5}}}]}